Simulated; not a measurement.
{"material": "amorphous As₁₃Se₄₁S₃₁Te₁₅", "nominal_atomic_percent": {"As": 13.0, "S": 31.0, "Se": 41.0, "Te": 15.0}, "how_its_cells_were_made": "A learned potential (a NEP) cooled 6 melts of about 100 atoms (starting temperature 1200 K) at 0.7 K/ps, under 0.3 GPa, and another, PET-MAD, annealed them. VASP, in r²SCAN+rVV10 without spin, then relaxed each glass's atoms and volume at 0 K. The melts were cooled under a load, which was chosen to bring six trial glasses near their measured densities. So fast a quench leaves more disorder than a real glass has, and the composition may really crystallise or unmix.", "cell": "Number 1 of 5. One cell's values scatter about the glass's.", "atoms_in_the_cell": {"As": 12, "S": 30, "Se": 40, "Te": 15}, "structure": {"method": "A learned potential's quench, last relaxed in r²SCAN+rVV10 by our DFT code.", "cubic_cell_side_angstrom": 14.224, "positions_angstrom": {"As": [[11.43, 0.16, 8.97], [12.95, 7.24, 11.19], [1.13, 0.39, 9.6], [6.44, 4.33, 11.69], [9.26, 9.96, 12.87], [2.59, 0.94, 6.41], [8.6, 9.26, 3.4], [3.63, 6.3, 4.96], [6.39, 11.7, 12.86], [13.87, 7.49, 0.43], [2.83, 8.52, 1.63], [0.5, 11.0, 9.24]], "S": [[13.96, 12.25, 0.53], [2.2, 10.78, 10.71], [9.72, 9.75, 8.09], [10.27, 11.43, 0.12], [9.27, 4.12, 3.96], [11.53, 0.93, 2.38], [9.5, 13.23, 13.83], [2.68, 6.71, 0.29], [2.39, 9.53, 6.35], [10.48, 8.89, 4.56], [11.14, 5.25, 13.66], [12.21, 9.25, 10.38], [0.87, 4.81, 9.72], [11.44, 12.78, 10.59], [2.87, 2.8, 5.11], [10.78, 2.23, 11.73], [0.62, 5.16, 3.01], [10.03, 1.77, 9.89], [5.79, 10.0, 8.77], [4.81, 0.29, 6.3], [9.52, 5.38, 5.55], [2.52, 12.58, 11.56], [11.8, 4.81, 1.27], [7.24, 4.11, 3.63], [14.09, 8.57, 12.65], [7.55, 10.81, 4.71], [2.46, 1.88, 8.45], [5.04, 13.17, 9.47], [0.61, 9.12, 1.63], [9.05, 2.8, 0.59]], "Se": [[1.59, 10.74, 4.65], [11.78, 9.09, 8.2], [13.73, 3.95, 6.28], [6.25, 2.45, 9.15], [3.96, 1.52, 12.61], [5.81, 9.15, 10.82], [12.59, 2.47, 3.52], [4.49, 0.9, 2.2], [8.39, 12.65, 3.74], [13.1, 14.02, 13.65], [6.45, 8.43, 7.38], [6.67, 5.66, 13.66], [11.71, 8.52, 1.02], [8.26, 11.48, 11.31], [4.7, 5.45, 10.36], [8.78, 1.87, 12.86], [1.89, 4.43, 11.66], [6.98, 7.63, 4.32], [9.46, 13.82, 5.41], [3.76, 5.49, 7.22], [8.41, 4.86, 10.4], [14.14, 12.78, 2.64], [6.72, 6.02, 2.6], [3.72, 11.97, 0.7], [12.11, 4.89, 7.82], [0.49, 6.97, 9.53], [13.27, 1.65, 9.24], [3.64, 9.8, 13.95], [4.19, 8.65, 5.37], [7.35, 13.26, 0.25], [6.13, 5.35, 7.09], [7.1, 9.61, 13.94], [10.08, 4.0, 7.26], [13.01, 1.78, 5.87], [4.8, 12.56, 7.33], [1.02, 12.89, 7.9], [3.39, 12.24, 4.32], [9.34, 1.34, 2.25], [4.86, 11.41, 2.7], [8.67, 7.77, 8.13]], "Te": [[2.64, 4.72, 1.75], [2.21, 1.73, 3.05], [1.56, 0.89, 13.47], [6.65, 2.94, 6.63], [9.12, 6.65, 13.84], [5.13, 2.56, 0.4], [1.1, 6.83, 4.75], [12.21, 11.2, 3.59], [7.13, 0.15, 9.68], [11.22, 6.94, 2.96], [3.82, 7.65, 11.2], [9.04, 7.22, 11.0], [13.66, 12.43, 11.42], [11.77, 12.58, 5.84], [0.13, 3.29, 13.13]]}}, "density": {"method": "The volume that VASP's r²SCAN+rVV10 gave after the learned potential's quench.", "known_error": "It was about 4% under the measured density in 32 chalcogenide glasses and films.", "g_per_cm3": 4.0}, "thermal_conductivity": {"method": "Calculated by the harmonic theory of Allen and Feldman, in r²SCAN+rVV10 without spin, by our plane-wave PAW DFT code. That relaxed the cell's atoms again at its volume, to 0.003 eV/Å, and found its force constants by perturbation theory, at 300 eV and Γ. They were interpolated to 4×4×4 wavevectors. The long-ranged forces of the Born charges are left out in this cell, where the filled and empty levels at that k-point, which may be a defect's, lie within 0.5 eV, and the levels there are smeared by 0.05 eV. A mode's diffusivity sums its couplings to the others by the heat flux, and we gave that sum's delta function a Gaussian's standard deviation of 0.4 meV, which is four spacings of the lower half of the modes. The modes have Bose–Einstein statistics, and the structure is frozen at every temperature. Anharmonicity, the long free paths of sound waves, any electrons' heat and a film's interfaces are left out.", "known_error": "It usually reads low, and it failed its check on changes. For about 35 chalcogenide glasses and films at room temperature, it gave a median of about 0.75 of the measured value, and 0.6 to 1.15 for eight in ten. Most bulk selenides read about 0.7, as did Ge₂Sb₂Te₅, the best-measured film, while one laboratory's films and two Te-rich glasses mostly read high. It followed the changes among bulk Ge–Ga–Se glasses, but among like tellurides it did worse than assuming none. Other temperatures are unchecked, and many such glasses soften or crystallise below 600 K.", "cautions": ["Some of these results are doubtful; see the notes after them."], "at_300_k_w_per_m_k": 0.128, "along_x_y_and_z_at_300_k_w_per_m_k": [0.112, 0.141, 0.129], "by_temperature_w_per_m_k": {"100 K": 0.119, "150 K": 0.124, "200 K": 0.126, "250 K": 0.127, "300 K": 0.128, "400 K": 0.128, "500 K": 0.128, "600 K": 0.128}, "notes_on_the_results": {"cautions": ["In this cell, some interpolated modes away from Γ are imaginary, and are left out."]}}, "notes_on_the_results": {"remarks": ["One melt gave no relaxation. The relaxation stalled."]}, "run_times": ["r²SCAN+rVV10 relaxation, perturbation theory and Allen–Feldman sums in our DFT code (97 atoms): 855 s on 16 vCPUs (AMD EPYC)."]}